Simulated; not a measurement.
{"formula": "LaIr3Ge2", "space_group": "P6/mmm", "property": "Seebeck coefficient against doping and temperature", "of": {"carriers": "holes"}, "method": {"name": "Boltzmann equation at a constant relaxation time, on r²SCAN's bands with spin–orbit coupling", "program": "The DFT code and BoltzTraP2 26.3.1", "known_error": "In our tests on six undoped semimetals at 300 K, it had the wrong sign in four, and missed the measured coefficients by 9 to 177 μV/K. In later tests with the DFT code on ScAs and WSi₂, whose bands overlap by over 1 eV, it had the right signs, and missed their small coefficients by up to 7 μV/K. Our only test on a doped crystal whose bands overlap by over 0.1 eV in r²SCAN was Cu₃SbSe₄, which is really a semiconductor, and there it missed measured coefficients by up to 340 μV/K."}, "notes": ["Each mass is that of one parabolic band with as many holes and the same conductivity or Seebeck coefficient. Those are of the holes alone, and count the undoped crystal's own among them.", "The values without an axis are for grains of all orientations side by side.", "While one sign of carrier conducts, the coefficient depends on how the relaxation time changes with energy, and not on its length. The second set of values has scattering in proportion to the density of states, which in doped crystals missed measurements by more, nearly always falling short, and sometimes had the wrong sign. Among undoped semimetals it had the measured sign in CoSi, NbP, NbAs, TaAs and ScAs, but on r²SCAN's bands not in Fe₂VAl.", "Doping only moves the Fermi level in the static crystal's bands, which is crude at 10²¹ per cm³. Phonon drag and polarons are left out, and whether the crystal can be so doped or so heated isn't calculated."], "caution": "Some of these results are doubtful; see the notes after them.", "values": {"seebeck_coefficient_microvolt_per_K": null}, "structure": {"cell": {"a": 5.685, "c": 3.794}, "sites": [["La", "1a", 0, 0, 0], ["Ir", "3g", 0.5, 0, 0.5], ["Ge", "2c", "1/3", "2/3", 0]], "relaxed_in": "r²SCAN", "starting_structure": "a calculated one from the Materials Project"}, "ground_state": {"method": "r²SCAN", "program": "dft", "energy_above_hull_meV_per_atom": 9, "magnetic_order": "none"}, "notes_on_the_results": {"notes": ["The interpolation misses further points by about 15 meV, which is more than our check allows. So the figures are only a guide, and aren't counted as this crystal's values.", "The undoped crystal's own electrons and holes change the coefficient by 10 μV/K or more up to 10²¹ per cm³ at 300 K, up to 10²¹ at 600 K and up to 10²¹ at 900 K, and the second set's often at heavier doping and lower temperature too. Those values, of which some even have their sign reversed, hang on the overlap, and on giving electrons and holes the same relaxation time.", "The bands have an overlap of 2.13 eV, against an overlap of 2.30 eV without spin–orbit coupling. A narrow gap or an overlap can change much with the method, and these results with it. r²SCAN puts empty f bands too low and filled ones too high, so these results would be unreliable if the narrow f bands of La lay near a band edge, which this calculation doesn't tell.", "Within 0.3 eV of their top, the valence bands have maxima at a point near k = (0.49, 0.03, 0.09) (6 valleys) and at a point near k = (0.19, 0.18, 0) (6 valleys, 0.01 eV lower). Here k is in the reciprocal axes of the conventional cell. Valleys with a barrier of under 15 meV between them count as one.", "BoltzTraP2 interpolated the bands from 790 k-points that symmetry leaves distinct, and misses further points in and around the overlap by about 15 meV.", "If the real crystal has a gap, even HSE06 may leave it too narrow or closed, since the structure was relaxed without one, which can move the bonds that set it.", "The undoped values hang on the overlap, and the coefficient above all on the assumption that electrons and holes have the same relaxation time.", "The highest power factor is sought among the dopings of 10¹⁷ to 10²¹ per cm³ that give the coefficient the carriers' own sign, and leave the Fermi level within 0.5 eV of the overlap. At 300 K it is still rising at one of those limits. At 600 and 900 K there is no such doping. At 300 K its coefficient is under 100 μV/K in size, so the carriers' own conduction of heat would leave a poor thermoelectric."]}, "run_times": {"this_property": ["r²SCAN+SOC single point with band energies, 4 runs (6 atoms, 704 k-points): from 12 s (bands at 48 k-points) to 46 s (bands at 255 k-points) on 16 vCPUs, summing to 1.7 min.", "BoltzTraP2, band interpolation and Boltzmann transport (6 atoms, 14 bands, 790 irreducible k-points): 55 s on 4 vCPUs (Intel Xeon).", "BoltzTraP2, band interpolation and search for valleys (6 atoms, 14 bands, 790 irreducible k-points): 37 s on 4 vCPUs (Intel Xeon).", "Together these used 34 vCPU-minutes."]}}